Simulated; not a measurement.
{"formula": "Mg2Ta2O7", "space_group": "P-1", "property": "electronic permittivity and Born charges", "method": {"name": "HSE06 perturbation theory, with the ions held, on the structure from r²SCAN", "program": "dft", "known_error": "In our tests of HSE06 on 19 crystals without moments, the electronic permittivity was typically 2% from the measured one, and at worst 35% too low."}, "notes": ["The indices and the reflectance, at normal incidence, hold well below the gap and above the vibrations, and the polarisability is by Clausius and Mossotti's relation. A single permittivity is a mean over directions, and the single index and the reflectance follow from the mean electronic permittivity. The principal indices are listed lowest first, and the birefringence is their spread.", "Tensors have x along a and y in the plane of a and b, and a Born tensor is that of the atom at its site's listed position, with a row for each direction of the field. An element's sites are numbered in the structure's order.", "The structure's stability wasn't tested in HSE06.", "The values leave out spin–orbit coupling.", "The remaining notes are on the crystal's structure and ground state.", "In a wide-gap oxide of Ti, V, Nb, Ta, Mo or W, the gap in r²SCAN is typically 0 to 15% below the measured edge of absorption, by our tests."], "structure": {"cell": {"a": 5.26, "b": 5.095, "c": 5.429, "alpha": 102.3, "beta": 101.92, "gamma": 92.88}, "sites": [["Mg", "2i", 0.034, 0.3414, 0.252], ["Ta", "2i", 0.4194, 0.2073, 0.8087], ["O", "1f", 0.5, 0, 0.5], ["O", "2i", 0.1254, 0.3201, 0.6163], ["O", "2i", 0.2594, 0.9268, 0.9398], ["O", "2i", 0.3279, 0.4743, 0.1276]], "relaxed_in": "r²SCAN", "starting_structure": "a guess, made by putting other elements into another crystal's structure, and relaxing or resizing it with learned potentials"}, "values": {"electronic_permittivity": 3.51, "refractive_index": 1.87, "principal_refractive_indices": [1.788, 1.895, 1.931], "birefringence": 0.144, "reflectance_below_the_gap": 0.092, "electronic_polarisability_Å3_per_formula_unit": 15.0, "electronic_permittivity_tensor": [[3.25, -0.14, -0.04], [-0.14, 3.61, 0.06], [-0.04, 0.06, 3.66]], "born_charges_e": [{"site": "Mg", "mean": 2.26, "tensor": [[2.55, -0.19, 0.16], [0.12, 2.15, -0.03], [0, -0.17, 2.08]]}, {"site": "Ta", "mean": 5.85, "tensor": [[4.68, -0.43, -0.27], [-0.7, 6.33, 0.39], [-0.17, 0.42, 6.55]]}, {"site": "O1", "mean": -2.79, "tensor": [[-1.84, 0.8, 1.88], [0.94, -1.63, -1.54], [1.82, -1.52, -4.9]]}, {"site": "O2", "mean": -2.16, "tensor": [[-2.39, 0.95, -0.91], [0.92, -1.87, 0.47], [-0.77, 0.5, -2.22]]}, {"site": "O3", "mean": -2.28, "tensor": [[-1.95, -0.28, -0.19], [-0.25, -2.97, 0.83], [-0.19, 0.83, -1.92]]}, {"site": "O4", "mean": -2.28, "tensor": [[-1.97, -0.45, 0.26], [-0.56, -2.83, -0.89], [0.22, -0.81, -2.04]]}]}, "ground_state": {"method": "r²SCAN", "program": "dft", "energy_above_hull_meV_per_atom": 41, "magnetic_order": "none"}, "notes_on_the_results": {"notes": ["The remaining notes are on the crystal's structure and ground state.", "The crystal's relaxation began in space group P-1 with 22 atoms in the primitive cell, and ended within 0.03 Å of a smaller cell in that group."]}, "run_times": {"this_property": ["HSE06 single point (11 atoms, 18 k-points): 10 s on 16 vCPUs (AMD EPYC).", "HSE06 DFPT permittivity and Born charges with their ground state, 2 runs (11 atoms): 3.0 min (18 k-points) and 7.8 min (75 k-points) on 16 vCPUs (AMD EPYC).", "Together these used 2.9 vCPU-hours."]}}